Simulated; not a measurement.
{"formula": "AgCl3", "space_group": "R-3m", "property": "spin–orbit splittings at the band edges", "method": {"name": "r²SCAN with spin–orbit coupling", "program": "dft", "known_error": "In our tests on 11 semiconductors with no atom heavier than tellurium, r²SCAN's split-off energies were typically 5% under the measured ones (in Carrier and Wei, arXiv:cond-mat/0403409), while its gaps are usually too narrow, and its spin splittings have had only one test against measurement (Sakano et al., arXiv:1205.3005)."}, "notes": ["The bands, and so the gap, were made self-consistent with spin–orbit coupling, with no atom moved.", "The crystal has an inversion, which with time reversal keeps every level twofold, so no band's spins are split.", "Coordinates of k are in the reciprocal axes of the conventional cell.", "The remaining notes are on the crystal's structure and ground state.", "DFT overbinds the Cl₃⁻ ion. In our test of the free ion, Cl⁻ and Cl₂ bind by 1.07 eV in CCSD(T), but by 1.50 in r²SCAN and 1.29 in HSE06. So a crystal that holds it can seem more stable than it is, by about that difference for each ion. In our tests on three salts of Br₃⁻ and I₃⁻, which are measured from the solid halogens, r²SCAN and HSE06 differed by under 0.1 eV, against 0.6 to 0.7 for those of F₃⁻."], "caution": "The crystal's structure or ground state is in some doubt; see the notes after the results.", "structure": {"cell": {"a": 3.948, "c": 22.514}, "sites": [["Ag", "3a", 0, 0, 0], ["Cl", "3b", 0, 0, 0.5], ["Cl", "6c", 0, 0, 0.3975]], "relaxed_in": "r²SCAN+rVV10", "starting_structure": "a calculated one from the Open Quantum Materials Database"}, "values": {"r²SCAN_gap_without_the_coupling_eV": 0.77, "r²SCAN_gap_with_the_coupling_eV": 0.76, "valence_top_at": "zone-boundary point k = (0, 0, 1.5)", "conduction_bottom_at": "zone-boundary point k = (0, 0, 1.5)", "valence_spin_splitting_meV": 0, "valence_spin_splitting_coefficient_α_eV_Å": 0, "conduction_spin_splitting_meV": 0, "conduction_spin_splitting_coefficient_α_eV_Å": 0}, "ground_state": {"method": "r²SCAN+rVV10", "program": "dft", "energy_above_hull_meV_per_atom": 105, "magnetic_order": "none"}, "notes_on_the_results": {"notes": ["Without the coupling, neither edge is a threefold level that lies clear of the other bands, so no split-off energy is given.", "The remaining notes are on the crystal's structure and ground state.", "Another structure of this formula, one built by analogy with a form of AuCl₃, in space group P2_1/c, lies 25 meV per atom below the crystal.", "At its size, the gap in r²SCAN+rVV10 is typically 20 to 40% too narrow, by our tests, and can be under half the real one."]}, "run_times": {"this_property": ["r²SCAN single point, 2 runs (4 atoms): 6 s (100 k-points) and 9 s (400 k-points) on 4 vCPUs (Intel Xeon).", "r²SCAN single point with band energies, 3 runs (4 atoms, 256 k-points): from 5 s (bands at 12 k-points) to 10 s (bands at 150 k-points) on 4 vCPUs (Intel Xeon), summing to 23 s.", "r²SCAN+SOC single point with band energies (4 atoms, 196 k-points, with a search for the band edges over many further k-points): 4 s on 16 vCPUs (Intel Xeon).", "Together these used 3.6 vCPU-minutes."]}}